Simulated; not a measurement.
{"formula": "ZrCuSn2", "space_group": "P4/nmm", "property": "Raman spectrum", "method": {"name": "harmonic modes at Γ, from force constants by perturbation theory in r²SCAN", "program": "The DFT code, with our own scripts for the modes and their symmetries", "known_error": "In our tests on 8 metals, half of 23 measured Raman lines were met within 2.1%, but three were 13 to 15% off."}, "notes": ["The lines' areas aren't calculated.", "The k-points can move a metal's low modes far: in our tests a denser mesh raised one by half in one metal, and made a large imaginary one real in another.", "The values leave out spin–orbit coupling."], "caution": "Some of these results are doubtful; see the notes after them.", "values": {"lines_allowed_by_symmetry": 8, "strongest_line_cm-1": null, "strongest_line_percent_of_area": null, "strongest_line_efficiency_1e-9_per_cm_per_sr": null, "total_efficiency_1e-9_per_cm_per_sr": null, "lines": [{"frequency_cm-1": 54, "symmetry": "Eg", "kinetic_energy_and_motion": "Sn 48%, Cu 36%, Zr 16%"}, {"frequency_cm-1": 97, "symmetry": "B1g", "kinetic_energy_and_motion": "Sn 100%"}, {"frequency_cm-1": 126, "symmetry": "A1g", "kinetic_energy_and_motion": "Sn 97%"}, {"frequency_cm-1": 136, "symmetry": "Eg", "kinetic_energy_and_motion": "Zr 58%, Cu 37%"}, {"frequency_cm-1": 153, "symmetry": "B1g", "kinetic_energy_and_motion": "Cu 100%"}, {"frequency_cm-1": 159, "symmetry": "A1g", "kinetic_energy_and_motion": "Zr 97%"}, {"frequency_cm-1": 165, "symmetry": "Eg", "kinetic_energy_and_motion": "Sn 97%"}, {"frequency_cm-1": 203, "symmetry": "Eg", "kinetic_energy_and_motion": "Sn 51%, Zr 25%, Cu 24%"}], "optical_modes_by_where_symmetry_allows_them": {"Raman": "2A1g + 2B1g + 4Eg", "infrared": "3A2u + 3Eu"}}, "structure": {"origin_choice": 2, "cell": {"a": 4.158, "c": 9.289}, "sites": [["Zr", "2c", 0.25, 0.25, 0.2492], ["Cu", "2a", 0.75, 0.25, 0], ["Sn", "2b", 0.75, 0.25, 0.5], ["Sn", "2c", 0.25, 0.25, 0.8291]], "relaxed_in": "r²SCAN", "starting_structure": "a calculated one from the Materials Cloud three-dimensional crystals database, as copied in the data set Massive Atomic Diversity"}, "ground_state": {"method": "r²SCAN", "program": "dft", "energy_above_hull_meV_per_atom": 0, "magnetic_order": "none"}, "notes_on_the_results": {"notes": ["In r²SCAN the crystal has no gap, so any laser would be in resonance.", "A separate calculation of its harmonic spectrum, by frozen waves, found no imaginary mode at its own wavevectors."]}, "run_times": {"this_property": ["r²SCAN DFPT Γ-point phonons with their ground state (8 atoms, 576 k-points): 5.1 min on 16 vCPUs (AMD EPYC)."]}}